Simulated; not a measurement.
{"formula": "Sr2Cu2In", "space_group": "Cmmm", "property": "Bader charges", "method": {"name": "r²SCAN, with Bader's analysis of the density", "program": "our DFT code", "known_error": "In our tests on over 100 crystals, our DFT code's and VASP's mean charges of an element differed by 0.01 e in the median, and by about 0.3 e at most, in perchlorates, where our DFT code's match a calculation with all the electrons."}, "notes": ["A Bader charge is not an oxidation state: in a salt it's usually smaller, and in an alloy it also counts how the atoms share the space.", "Our own script averages the atoms' charges, and gives any maximum of the density on a bond between two like atoms of a non-metal or metalloid to those atoms.", "Electrons between the atoms, as in an electride, count as an atom's unless the density has a maximum there."], "structure": {"cell": {"a": 4.174, "b": 14.755, "c": 4.233}, "sites": [["Sr", "4i", 0, 0.1299, 0], ["Cu", "4j", 0, 0.2955, 0.5], ["In", "2c", 0.5, 0, 0.5]], "relaxed_in": "r²SCAN", "starting_structure": "a calculated one from the Alexandria database"}, "values": {"mean_charges_e": {"Sr": 1.29, "Cu": -0.78, "In": -1.03}, "mean_basin_volumes_Å3": {"Sr": 20.6, "Cu": 24.2, "In": 40.8}}, "ground_state": {"method": "r²SCAN", "program": "our DFT code", "energy_above_hull_meV_per_atom": 66, "magnetic_order": "none"}, "notes_on_the_results": {"notes": ["The remaining notes are on the crystal's structure and ground state.", "Another structure of this formula, one from Alexandria in space group Immm, lies 13 meV per atom below the crystal."]}, "run_times": {"this_property": ["Our DFT code, r²SCAN single point with Bader charges (5 atoms, 672 k-points): 18 s on 4 vCPUs (AMD EPYC)."]}}